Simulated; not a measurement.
{"formula": "RbTl2Zn2F7", "space_group": "I4/mmm", "property": "effective masses", "method": {"name": "r²SCAN without spin–orbit coupling or phonons, as the bare bands' conductivity masses, averaged over each edge's carriers at 300 K", "program": "The DFT code and BoltzTraP2 26.3.1", "known_error": "Without spin–orbit coupling, masses in compounds of Tl, Pb, Bi, Po or At can be far off, and in our tests on two lead chalcogenides were about four times the measured ones or more."}, "notes": ["A carrier's mass is the harmonic mean over directions.", "The distance to the next band is the least at one k-point, among the states within 0.1 eV of the edge.", "Spin–orbit coupling on its heavy atoms can change the masses markedly.", "Values are capped at 50 mₑ. A heavier mass is only rough, and the interpolation's noise can make it far too light.", "Coordinates of k are in the reciprocal axes of the conventional cell.", "The remaining notes are on the crystal's structure and ground state.", "Without spin–orbit coupling, the gap in r²SCAN of a halide of Tl or Pb is typically about 10% too narrow.", "With spin–orbit coupling a gap in r²SCAN is usually too narrow, so it needn't be nearer the real one than the gap without."], "values": {"electron_mass_mₑ": 0.77, "electron_masses_by_direction_mₑ": {"in the ab plane": 0.52, "along c": "over 50"}, "electron_density_of_states_mass_mₑ": 3.5, "effective_density_of_conduction_states_at_300_K_per_cm3": 1.6e+20, "conduction_bottom_at": "near k = (0.46, 0, 0.96)", "distance_to_the_next_conduction_band_eV": 0.0, "hole_mass_mₑ": 2.0, "hole_masses_by_direction_mₑ": {"in the ab plane": 1.4, "along c": 21}, "hole_density_of_states_mass_mₑ": 5.0, "effective_density_of_valence_states_at_300_K_per_cm3": 2.8e+20, "valence_top_at": "near k = (0.49, 0, 0.05)", "distance_to_the_next_valence_band_eV": 0.0}, "structure": {"cell": {"a": 4.105, "c": 22.164}, "sites": [["Rb", "2a", 0, 0, 0], ["Tl", "4e", 0, 0, 0.1857], ["Zn", "4e", 0, 0, 0.4071], ["F", "2b", 0, 0, 0.5], ["F", "4e", 0, 0, 0.3174], ["F", "8g", 0, 0.5, 0.0926]], "relaxed_in": "r²SCAN", "starting_structure": "a calculated one, made by putting other elements into a structure from the Materials Project or the Crystallography Open Database and relaxing it with the learned potential PET-OMat"}, "ground_state": {"method": "r²SCAN", "program": "dft", "energy_above_hull_meV_per_atom": 0, "magnetic_order": "none"}, "notes_on_the_results": {"notes": ["Electrons, whose edge lies at a point near k = (0.46, 0, 0.96): 0.52 mₑ in the ab plane and 64 along c, with a harmonic mean of 0.77. Their density-of-states mass, with all bands and valleys, is 3.47 mₑ. At the edge's own wavevector, the next band lies 0.18 eV higher. Among the states within 0.1 eV of the edge, that vertical distance falls to zero."]}, "run_times": {"this_property": ["r²SCAN single point with band energies, 2 runs (12 atoms, 49 k-points): 8 s (bands at 2 k-points) and 11 s (bands at 40 k-points) on 4 vCPUs (Intel Xeon).", "r²SCAN single point with band energies, 5 runs (12 atoms, 49 k-points): from 8 s (bands at 171 k-points) to 14 s (bands at 320 k-points) on 16 vCPUs, summing to 53 s.", "BoltzTraP2, band interpolation and Boltzmann transport (12 atoms, 5 bands, 702 irreducible k-points): 25 s on 4 vCPUs (AMD EPYC).", "Together these used 17 vCPU-minutes."]}}